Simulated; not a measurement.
{"formula": "LiNb3O8", "space_group": "Cmcm", "property": "point defect", "of": {"defect": "interstitial Li"}, "method": {"name": "r²SCAN supercell at one k-point, searched from several starting structures in PBEsol, corrected for its size, and set against HSE06's band edges", "program": "VASP 6.6.1, with our DFT code for the band edges and the permittivity, and pydefect 0.10.1 for the correction"}, "notes": ["Charges from +1 to −1 were calculated, in a supercell of 72 atoms whose images lie 9.6 Å apart. There, at one mean-value k-point, away from Γ, VASP relaxed six defect structures with PBEsol, and then, with r²SCAN, the best at each charge that the defect held. A relaxation stops, often at its first step in the second functional, once it is predicted to gain under 4 meV more in the first or 8 meV in the second, and that gain is counted. One that runs out of steps may have up to 50 meV left. The size correction (after Kumagai and Oba) uses a static permittivity of 7 to 22 by axis.", "Only its likeliest places were calculated, so a lower one may have been missed. Only the nearest neighbours are listed, so longer bonds may be left out. In such a compound of Nb, HSE06's gap may be too wide as well as too narrow, and the levels' depths err with it. The edges' error also passes into the formation energies of charged states, and of those with a shallow or localised carrier.", "The remaining notes are on the crystal's structure and ground state.", "In a wide-gap oxide of Ti, V, Nb, Ta, Mo or W, the gap in r²SCAN is typically 0 to 15% below the measured edge of absorption, by our tests."], "caution": "Some of these results are doubtful; see the notes after them.", "structure": {"cell": {"a": 3.804, "b": 20.675, "c": 8.832}, "sites": [["Li", "4c", 0, 0.0139, 0.25], ["Nb", "4c", 0, 0.2596, 0.25], ["Nb", "8f", 0, 0.1274, 0.5562], ["O", "4c", 0, 0.788, 0.25], ["O", "4c", 0, 0.9208, 0.25], ["O", "8f", 0, 0.0645, 0.0746], ["O", "8f", 0, 0.2039, 0.0919], ["O", "8f", 0, 0.3469, 0.0909]], "relaxed_in": "r²SCAN", "starting_structure": "a guess, made by putting other elements into another crystal's structure, and relaxing or resizing it with learned potentials"}, "values": {"host_band_gap_eV": 4.15, "stable_charges": [1, 0], "further_charges_may_be_stable": true, "transition_levels": [{"charges": "+1/0", "above_valence_band_eV": null, "below_conduction_band_eV": null}], "formation_energy_with_fermi_level_at_valence_band_top_eV": {"+1": -3.3, "0": null}, "formation_energy_with_fermi_level_in_mid_gap_eV": -1.23, "growth_for_these_energies": {"favours_the_defect": "most", "chemical_potentials_from_elements_at_0_K_eV": {"Li": -2.27}, "in_equilibrium_with": ["the phases into which the crystal would decompose, in its place", "solid Nb₂O₅ from the Materials Project", "solid LiNbO₃ from the Materials Project", "solid Nb₁₂O₂₉ from the Materials Project"]}, "opposite_growth": {"chemical_potentials_from_elements_at_0_K_eV": {"Li": -3.32}, "in_equilibrium_with": ["the phases into which the crystal would decompose, in its place", "O₂ gas at 1000 K and 1 bar", "solid Nb₂O₅ from the Materials Project", "solid LiNbO₃ from the Materials Project"], "adds_to_formation_energy_eV": 1.05}, "unpaired_electrons": {"+1": 0, "0": 1}}, "ground_state": {"method": "r²SCAN", "program": "our DFT code", "energy_above_hull_meV_per_atom": 36, "magnetic_order": "none"}, "notes_on_the_results": {"notes": ["Aligned by the mean electrostatic potential, HSE06's valence-band top lies 0.70 eV below r²SCAN's, and its conduction-band bottom 0.36 eV above r²SCAN's, whose gap is 3.09 eV with the supercell's settings. Unless it is said below, a deep level stays put while those edges move, so its depth changes by that edge's shift.", "It isn't known whether the defect can turn negative.", "At a charge of +1, it has 4 O at 2.07 to 2.11 Å. At a charge of 0 the defect has the localised electron. 38% of its orbital is on one Nb, with 31% in all on three more Nb nearby. The first Nb's 6 bonds to O, of 1.80 to 2.43 Å, change by between −0.03 and +0.08 Å.", "These energies put the crystal 22 meV per atom above its competing phases of other formulas, which is within the functional's error, so it is taken as level with them, which narrows the chemical potentials' range or fixes them. From its element at 0 K, whatever else that would form, it costs 2.27 eV less.", "The following capture's numbers are only for information, and aren't settled, since the energy of one of its two charges isn't. At a charge of 0 the defect can capture a hole from the valence-band top, which frees 3.93 eV. The atoms then move, by 1.3 amu^½ Å in mass-weighted distance, and give 0.60 eV to phonons, so the emission peaks at 3.33 eV. Of that relaxation, 0.30 eV is the correction for the cell's size, mostly for the ions' polarisation beyond it. The motion and its forces are only those within the cell. By the forces that set off that motion, the phonons' mean energy is 82 meV, and so the Huang–Rhys factor is 7.4. That makes the band 0.52 eV wide at half its height in the cold, and 0.55 eV at 300 K. The two states' parabolas cross 4.6 eV up, which is the classical barrier to capture without light. Any error in HSE06's gap passes into these energies.", "At a charge of 0 the electron is loosely trapped. In our tests such ones came out up to 1.1 eV deeper than in HSE06, so that charge's energy and levels aren't settled.", "These numbers aren't settled, and are only for information. With the Fermi level at the valence-band top, the formation energy came out at 0.63 eV at a charge of 0. A localised carrier's energy is from an orbital of the distorted cell without it, and moves with its band edge from r²SCAN to HSE06. Counted from the valence-band top, the runs put the level (+1/0) at 3.93 eV.", "O₂ is taken as no richer than at 1000 K and 1 bar, and all else is at 0 K. With the Fermi level less than 3.30 eV above the valence-band top its energy is below zero, so it would form until it had pushed the Fermi level back.", "The remaining notes are on the crystal's structure and ground state.", "The crystal lies 36 meV per atom above another structure of this formula, a measured one (COD 9015591) in space group P2_1/c."], "on_the_method": {"known_error": "This sort of defect wasn't checked systematically, but donors' levels deeper than 0.1 eV were 0.4 eV from measured ones on average, and anion vacancies' 0.6 eV; formation energies were 0.5 eV off for Schottky and Frenkel pairs, nearly all in halides, and a like calculation of neutral oxygen vacancies was 0.8 eV off."}}, "run_times": {"this_property": ["Our DFT code, r²SCAN single point (24 atoms, 36 k-points): 11 s on 4 vCPUs (AMD EPYC).", "Our DFT code, HSE06 single point with band energies (24 atoms, 36 k-points, bands at 1 k-point): 84 s on 16 vCPUs (AMD EPYC).", "Our DFT code, r²SCAN single point with band energies (24 atoms, 80 k-points, bands at 4 k-points): 22 s on 4 vCPUs (AMD EPYC).", "Our DFT code, r²SCAN DFPT Γ-point phonons, permittivity and Born charges with their ground state (24 atoms, 36 k-points, further k-points of its own for the field's response): 49 s on 16 vCPUs (AMD EPYC).", "pydefect, finite-size charge corrections, 10 runs: 2 to 3 s each on 4 vCPUs, summing to 25 s.", "Its runs, timed or not, include those on the perfect crystal, and any on an element, but not those behind its hull of competing phases."]}}